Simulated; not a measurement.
{"material": "amorphous Mg₁O₀.₆₁N₀.₂₆ on monolayer WSe₂", "family": "amorphous insulators on monolayer channels", "design": {"channel": "WSe2", "host": "Mg", "guest": null, "share": 0.3, "nitrogen": 0.3}, "what": "one periodic stack of amorphous Mg₁O₀.₆₁N₀.₂₆ and monolayer WSe₂, with two interfaces", "formula": "Mg88W12H8N24O56Se24", "method": "A stack is periodic, with one perfect trigonal prismatic sheet of 12 formula units between the two faces of a film of the insulator. The film was melted and quenched alone by the learned potential PET-MAD, with every mass set to 25 u, and four hydrogens on each face, which extra anions balance (two H₂O in an oxide). Restraints kept it within 21 Å, the anions apart, and each hydrogen on an anion near its face. That potential, with D3's dispersion, laid the sheet on the film and set the stack's height. Then r²SCAN+rVV10 relaxed its atoms for up to about eight steps at Γ, and r²SCAN at one other k-point lined up the sheet and the film's middle by the potentials at their atoms. The insulator's edges are medians over 6 cells of the glass alone, which PET-MAD quenched and r²SCAN relaxed. They are from PBE0 with 1/ε∞ of exact exchange, in one snapshot of PET-MAD's zero-point and 300 K vibrations. The sheet is cut from the 2H crystal, as r²SCAN+rVV10 relaxes that. Its edges are the free sheet's in HSE06, each moved as spin–orbit coupling moves r²SCAN's. The code is our DFT code, but for the crystal, the spin–orbit shifts and the glass's ε∞, which are VASP's.", "check_against_measurements": {"summary": "This method failed its check, against 20 barriers for holes by photoemission on MoS₂ and WS₂ of one or more layers. A change of insulator was 1.31 eV off (root mean square), where 0.5 was allowed and predicting no change gives 1.28. The values were 1.0 eV off, and the worst, one each of TiO₂ and ZnO, 2.5 eV. Three changes of channel on silica were 0.95 eV off, against 0.57. Six conduction edges by internal photoemission were from 0.4 eV too low to 1.4 eV too high. These figures are from before hydrogen was tethered to the anions in the melt. The channel's gap, which the barrier for electrons subtracts, is unchecked, as are the density, the permittivity and the bonds.", "properties": {}}, "caveats": ["The barriers rest on the dipoles of the film's faces, which the potential and the assumed amount of hydrogen set, and the standard errors leave that out. The potential feels no long-range field, and nothing keeps a film unpolarised. So a stack's barriers are for the film's middle, between faces whose own can differ by 2 eV. An insulator that is grown on a sheet may meet it quite differently, and its screening of the sheet's gap isn't included.", "A stack has a gap if r²SCAN gives it over 0.3 eV at its one k-point. The others are averaged in, and the mean is unsound if they are the majority.", "By our own rule, a cell is partly crystallised if its cations' strongest Bragg peak is over half a perfect crystal's. Glassy ones have 0.15 to 0.4 of it, and some lie between.", "The hybrid's gaps of these glasses can miss those of real films by about 2 eV either way. Silica's is 9.9 eV against a measured 8.9 (Afanas'ev and Stesmans, 2000).", "The quick quench leaves defects in some films, such as molecules of water, or silicon with under four anions."], "this_stack": {"electron_barrier_ev": 1.291, "hole_barrier_ev": 0.199, "r2scan_gap_at_one_k_point_ev": 0.867}, "mean_of_all_stacks": {"electron_barrier_ev": 1.495, "hole_barrier_ev": -0.004, "percent_with_a_gap": 75.0}, "partly_crystallised": false, "strongest_bragg_peak_of_the_cations": 0.161, "closest_pair_across_without_hydrogen": {"atoms": "Se–Mg", "angstrom": 2.78}, "hydrogens_on_no_anion": 0, "oxygens_with_two_or_more_hydrogens": 0, "quench_ps": 15.6, "structure_from_learned_potential": {"lattice_angstrom": [[11.424, 0.0, 0.0], [-5.712, 9.894, 0.0], [0.0, 0.0, 27.149]], "sites_fractional": [["W", 0.1345, 0.6721, 0.0598], ["Se", 0.8026, 0.3394, 0.9999], ["Se", 0.8027, 0.3388, 0.1199], ["W", 0.3005, 0.0047, 0.0603], ["Se", 0.9682, 0.6729, 0.9984], ["Se", 0.9654, 0.6725, 0.1199], ["W", 0.135, 0.1725, 0.0604], ["Se", 0.8018, 0.8395, 0.9975], ["Se", 0.7999, 0.8386, 0.1206], ["W", 0.2994, 0.5031, 0.0589], ["Se", 0.9699, 0.1729, 0.9986], ["Se", 0.967, 0.1717, 0.1214], ["W", 0.4673, 0.8396, 0.0589], ["Se", 0.1349, 0.5064, 0.9976], ["Se", 0.1351, 0.5054, 0.1209], ["W", 0.4655, 0.3377, 0.0603], ["Se", 0.135, 0.006, 0.9987], ["Se", 0.1335, 0.0046, 0.1215], ["W", 0.635, 0.6732, 0.0585], ["Se", 0.3005, 0.3369, 0.9981], ["Se", 0.3009, 0.3395, 0.1219], ["W", 0.8015, 0.0056, 0.0594], ["Se", 0.4668, 0.6718, 0.9973], ["Se", 0.4666, 0.6711, 0.118], ["W", 0.6334, 0.1704, 0.0598], ["Se", 0.3001, 0.839, 0.9982], ["Se", 0.3014, 0.8382, 0.1211], ["W", 0.8004, 0.5065, 0.0595], ["Se", 0.4662, 0.1711, 0.9993], ["Se", 0.4682, 0.172, 0.1215], ["W", 0.9671, 0.8398, 0.0594], ["Se", 0.6312, 0.5031, 0.999], ["Se", 0.6337, 0.5075, 0.12], ["W", 0.9711, 0.3396, 0.0596], ["Se", 0.6351, 0.0053, 0.998], ["Se", 0.6342, 0.0042, 0.1208], ["Mg", 0.3926, 0.144, 0.7205], ["Mg", 0.5899, 0.2795, 0.3714], ["N", 0.0513, 0.6416, 0.2329], ["O", 0.7367, 0.3806, 0.4402], ["N", 0.5368, 0.115, 0.6866], ["O", 0.72, 0.1023, 0.4963], ["Mg", 0.3444, 0.3925, 0.7258], ["Mg", 0.3563, 0.4407, 0.5463], ["N", 0.9904, 0.3219, 0.4096], ["O", 0.4087, 0.8622, 0.479], ["O", 0.2976, 0.6463, 0.8084], ["O", 0.0784, 0.7222, 0.814], ["O", 0.3539, 0.8721, 0.2857], ["Mg", 0.9219, 0.389, 0.682], ["O", 0.2562, 0.3534, 0.7906], ["Mg", 0.7236, 0.5697, 0.3164], ["Mg", 0.8181, 0.5481, 0.3982], ["Mg", 0.8931, 0.3491, 0.3497], ["O", 0.414, 0.9847, 0.8037], ["O", 0.7181, 0.6832, 0.6155], ["O", 0.9042, 0.9625, 0.7009], ["Mg", 0.2948, 0.2355, 0.6345], ["Mg", 0.8417, 0.1009, 0.5492], ["Mg", 0.0797, 0.308, 0.7495], ["Mg", 0.5949, 0.3071, 0.6542], ["O", 0.4837, 0.3455, 0.7087], ["O", 0.1814, 0.2116, 0.3471], ["Mg", 0.1809, 0.4742, 0.3721], ["Mg", 0.4412, 0.2311, 0.5536], ["Mg", 0.6266, 0.9236, 0.3644], ["O", 0.3073, 0.7871, 0.5805], ["Mg", 0.6734, 0.4697, 0.7332], ["Mg", 0.4111, 0.5693, 0.2705], ["Mg", 0.2389, 0.4722, 0.6477], ["O", 0.0122, 0.0868, 0.2555], ["Mg", 0.974, 0.228, 0.8539], ["Mg", 0.9664, 0.3832, 0.5714], ["Mg", 0.1452, 0.8102, 0.3788], ["Mg", 0.8254, 0.0885, 0.2833], ["Mg", 0.1716, 0.8773, 0.7061], ["Mg", 0.2399, 0.6143, 0.7373], ["Mg", 0.9827, 0.8319, 0.468], ["O", 0.2761, 0.2448, 0.5631], ["O", 0.5093, 0.4769, 0.501], ["Mg", 0.365, 0.5259, 0.8224], ["O", 0.7283, 0.651, 0.3819], ["O", 0.6561, 0.357, 0.5372], ["Mg", 0.5451, 0.6372, 0.3688], ["Mg", 0.3588, 0.4147, 0.4499], ["N", 0.5983, 0.7861, 0.4236], ["Mg", 0.5709, 0.0482, 0.7526], ["Mg", 0.6046, 0.9087, 0.4796], ["Mg", 0.2884, 0.1425, 0.4432], ["Mg", 0.4323, 0.0085, 0.4317], ["O", 0.6991, 0.1692, 0.8028], ["O", 0.6403, 0.0698, 0.2691], ["Mg", 0.2455, 0.0779, 0.3379], ["O", 0.0216, 0.2639, 0.5386], ["O", 0.8576, 0.1855, 0.6909], ["O", 0.6056, 0.892, 0.6359], ["N", 0.2245, 0.4969, 0.2953], ["Mg", 0.651, 0.5225, 0.5608], ["O", 0.1098, 0.8953, 0.3146], ["N", 0.93, 0.9992, 0.588], ["Mg", 0.0812, 0.5992, 0.4442], ["Mg", 0.8172, 0.3936, 0.8998], ["N", 0.9633, 0.3944, 0.8596], ["Mg", 0.5491, 0.56, 0.6564], ["O", 0.5467, 0.7397, 0.2266], ["Mg", 0.4516, 0.8329, 0.8142], ["O", 0.2182, 0.0397, 0.7577], ["Mg", 0.1035, 0.2772, 0.2928], ["Mg", 0.9789, 0.1502, 0.6466], ["O", 0.2799, 0.519, 0.4887], ["Mg", 0.1719, 0.8185, 0.265], ["O", 0.4698, 0.0833, 0.5766], ["Mg", 0.3319, 0.936, 0.5297], ["O", 0.3623, 0.5088, 0.392], ["Mg", 0.8142, 0.043, 0.7448], ["Mg", 0.6859, 0.0973, 0.6506], ["O", 0.4262, 0.1414, 0.4863], ["Mg", 0.4941, 0.0547, 0.3148], ["Mg", 0.2844, 0.2037, 0.8158], ["Mg", 0.1608, 0.6885, 0.6315], ["Mg", 0.3864, 0.993, 0.6368], ["Mg", 0.3757, 0.3661, 0.3507], ["O", 0.8203, 0.7183, 0.2669], ["O", 0.6426, 0.193, 0.8964], ["N", 0.9297, 0.2925, 0.2833], ["N", 0.5243, 0.5052, 0.3027], ["Mg", 0.8991, 0.678, 0.8406], ["N", 0.2335, 0.0367, 0.6558], ["Mg", 0.1029, 0.1477, 0.5304], ["Mg", 0.9494, 0.9063, 0.2937], ["O", 0.6915, 0.6466, 0.7133], ["N", 0.859, 0.0378, 0.8794], ["Mg", 0.108, 0.5661, 0.8299], ["O", 0.7914, 0.5044, 0.789], ["Mg", 0.859, 0.7995, 0.7421], ["Mg", 0.2169, 0.924, 0.8167], ["Mg", 0.568, 0.6872, 0.7513], ["Mg", 0.4907, 0.7734, 0.5813], ["Mg", 0.8001, 0.8092, 0.5562], ["Mg", 0.6396, 0.6753, 0.4776], ["O", 0.3554, 0.5717, 0.5901], ["N", 0.6923, 0.3954, 0.2253], ["Mg", 0.5346, 0.1649, 0.8345], ["Mg", 0.8259, 0.4867, 0.5001], ["Mg", 0.5336, 0.3511, 0.2691], ["N", 0.7966, 0.9306, 0.3266], ["N", 0.6022, 0.8834, 0.7521], ["O", 0.7913, 0.2138, 0.5932], ["Mg", 0.9734, 0.6087, 0.7549], ["Mg", 0.6232, 0.4774, 0.8373], ["O", 0.1305, 0.903, 0.526], ["N", 0.7699, 0.5427, 0.8895], ["O", 0.5078, 0.3932, 0.6112], ["Mg", 0.0632, 0.4828, 0.2608], ["O", 0.4469, 0.3145, 0.4105], ["O", 0.1856, 0.2349, 0.4625], ["Mg", 0.8018, 0.8486, 0.3939], ["N", 0.2207, 0.6734, 0.3896], ["O", 0.8524, 0.8131, 0.8134], ["Mg", 0.0131, 0.7061, 0.5444], ["Mg", 0.4737, 0.8057, 0.6907], ["N", 0.3982, 0.5868, 0.7018], ["N", 0.0332, 0.4678, 0.7478], ["O", 0.9776, 0.1405, 0.7878], ["N", 0.5952, 0.0904, 0.3842], ["Mg", 0.5147, 0.8802, 0.2561], ["Mg", 0.8514, 0.3558, 0.7959], ["Mg", 0.7642, 0.211, 0.4346], ["N", 0.7635, 0.4199, 0.3339], ["N", 0.027, 0.539, 0.5179], ["Mg", 0.6902, 0.0533, 0.8678], ["Mg", 0.11, 0.0766, 0.7099], ["O", 0.5082, 0.7593, 0.3164], ["O", 0.6314, 0.8016, 0.5318], ["O", 0.2746, 0.7784, 0.6921], ["Mg", 0.8582, 0.6494, 0.6557], ["Mg", 0.752, 0.2857, 0.2657], ["Mg", 0.6895, 0.8045, 0.8479], ["Mg", 0.0884, 0.3615, 0.4774], ["Mg", 0.315, 0.7049, 0.3247], ["N", 0.17, 0.2741, 0.6809], ["Mg", 0.0452, 0.1568, 0.4058], ["O", 0.5654, 0.8628, 0.8687], ["Mg", 0.0887, 0.9378, 0.6003], ["O", 0.7796, 0.4517, 0.6759], ["Mg", 0.3782, 0.6925, 0.436], ["Mg", 0.2332, 0.6116, 0.5411], ["O", 0.482, 0.2954, 0.8204], ["Mg", 0.6465, 0.1797, 0.5444], ["N", 0.8187, 0.6705, 0.5133], ["Mg", 0.9802, 0.9993, 0.8353], ["Mg", 0.6763, 0.7617, 0.2818], ["O", 0.9596, 0.9689, 0.4338], ["O", 0.2681, 0.9977, 0.4003], ["Mg", 0.769, 0.8694, 0.6465], ["Mg", 0.5618, 0.3399, 0.4693], ["O", 0.0227, 0.7381, 0.6143], ["Mg", 0.8535, 0.5919, 0.2277], ["N", 0.1671, 0.0421, 0.8578], ["O", 0.074, 0.485, 0.6306], ["O", 0.9806, 0.7468, 0.7137], ["O", 0.5587, 0.6089, 0.8189], ["O", 0.4371, 0.1928, 0.3132], ["O", 0.9915, 0.6974, 0.4233], ["H", 0.0247, 0.0927, 0.2203], ["H", 0.5584, 0.7282, 0.192], ["H", 0.0894, 0.6457, 0.1985], ["H", 0.6642, 0.3626, 0.1901], ["H", 0.7557, 0.5781, 0.9219], ["H", 0.592, 0.1735, 0.9268], ["H", 0.8596, 0.0189, 0.916], ["H", 0.1723, 0.0462, 0.8952]]}, "structure_after_r2scan": {"lattice_angstrom": [[11.424, 0.0, 0.0], [-5.712, 9.894, 0.0], [0.0, 0.0, 27.149]], "sites_fractional": [["W", 0.107, 0.6638, 0.059], ["Se", 0.7761, 0.3331, 0.9987], ["Se", 0.7759, 0.3304, 0.119], ["W", 0.2729, 0.9971, 0.0588], ["Se", 0.9411, 0.665, 0.9974], ["Se", 0.9387, 0.6644, 0.12], ["W", 0.1069, 0.1638, 0.0587], ["Se", 0.774, 0.8308, 0.9965], ["Se", 0.7729, 0.8312, 0.1197], ["W", 0.2723, 0.4962, 0.0578], ["Se", 0.9422, 0.1654, 0.9967], ["Se", 0.9403, 0.1639, 0.1203], ["W", 0.4402, 0.8313, 0.0577], ["Se", 0.1073, 0.4986, 0.9963], ["Se", 0.108, 0.4968, 0.1203], ["W", 0.4399, 0.3309, 0.059], ["Se", 0.1066, 0.9973, 0.9971], ["Se", 0.1067, 0.9972, 0.1206], ["W", 0.6062, 0.664, 0.0578], ["Se", 0.2733, 0.3295, 0.9966], ["Se", 0.2732, 0.3311, 0.1203], ["W", 0.774, 0.9983, 0.0581], ["Se", 0.4395, 0.6639, 0.9959], ["Se", 0.4376, 0.6629, 0.1182], ["W", 0.6066, 0.1627, 0.0585], ["Se", 0.2723, 0.8307, 0.9968], ["Se", 0.2748, 0.8312, 0.1202], ["W", 0.7727, 0.4989, 0.0588], ["Se", 0.4389, 0.1638, 0.9974], ["Se", 0.4409, 0.1641, 0.1204], ["W", 0.9403, 0.8315, 0.0587], ["Se", 0.6047, 0.4961, 0.9973], ["Se", 0.6059, 0.4991, 0.1203], ["W", 0.9437, 0.3316, 0.0584], ["Se", 0.6074, 0.9969, 0.9963], ["Se", 0.6068, 0.9967, 0.1199], ["Mg", 0.3936, 0.1402, 0.7192], ["Mg", 0.6003, 0.2839, 0.3715], ["N", 0.058, 0.644, 0.2309], ["O", 0.7449, 0.3842, 0.4394], ["N", 0.5412, 0.1119, 0.6876], ["O", 0.7276, 0.1052, 0.4964], ["Mg", 0.3481, 0.3913, 0.7261], ["Mg", 0.3629, 0.4447, 0.5463], ["N", 0.9997, 0.3276, 0.4091], ["O", 0.4161, 0.8658, 0.479], ["O", 0.2992, 0.6438, 0.8096], ["O", 0.0787, 0.72, 0.8161], ["O", 0.3596, 0.8748, 0.2843], ["Mg", 0.9271, 0.3893, 0.683], ["O", 0.2575, 0.352, 0.7908], ["Mg", 0.731, 0.5747, 0.3167], ["Mg", 0.8269, 0.5521, 0.3976], ["Mg", 0.9011, 0.3507, 0.3483], ["O", 0.4149, 0.9829, 0.8056], ["O", 0.7263, 0.6852, 0.6162], ["O", 0.9088, 0.9603, 0.702], ["Mg", 0.3008, 0.2365, 0.6343], ["Mg", 0.8505, 0.1046, 0.5492], ["Mg", 0.0812, 0.3051, 0.7495], ["Mg", 0.5996, 0.3055, 0.655], ["O", 0.4869, 0.3422, 0.7096], ["O", 0.1895, 0.2148, 0.3465], ["Mg", 0.1894, 0.4777, 0.3716], ["Mg", 0.4508, 0.2372, 0.554], ["Mg", 0.6347, 0.9277, 0.3646], ["O", 0.317, 0.7936, 0.5819], ["Mg", 0.6764, 0.4677, 0.734], ["Mg", 0.4197, 0.5736, 0.2704], ["Mg", 0.2461, 0.4746, 0.6481], ["O", 0.0216, 0.0892, 0.255], ["Mg", 0.9754, 0.2273, 0.8546], ["Mg", 0.976, 0.3875, 0.5717], ["Mg", 0.1544, 0.8136, 0.3794], ["Mg", 0.8313, 0.0902, 0.2823], ["Mg", 0.1746, 0.8754, 0.7058], ["Mg", 0.2431, 0.613, 0.7381], ["Mg", 0.9904, 0.8344, 0.4681], ["O", 0.2836, 0.2479, 0.5631], ["O", 0.5164, 0.4787, 0.5013], ["Mg", 0.3657, 0.5229, 0.823], ["O", 0.7363, 0.6544, 0.382], ["O", 0.6658, 0.3611, 0.5369], ["Mg", 0.5523, 0.6411, 0.3688], ["Mg", 0.367, 0.4177, 0.4498], ["N", 0.6061, 0.7903, 0.4235], ["Mg", 0.5736, 0.0468, 0.7544], ["Mg", 0.6112, 0.9105, 0.4804], ["Mg", 0.2976, 0.1462, 0.4429], ["Mg", 0.4425, 0.0134, 0.4316], ["O", 0.6988, 0.1716, 0.8046], ["O", 0.6461, 0.0728, 0.2674], ["Mg", 0.2534, 0.0811, 0.3374], ["O", 0.0299, 0.2668, 0.5385], ["O", 0.8646, 0.1857, 0.6917], ["O", 0.6136, 0.893, 0.638], ["N", 0.2319, 0.5011, 0.2941], ["Mg", 0.6594, 0.5251, 0.5613], ["O", 0.1167, 0.8982, 0.3147], ["N", 0.9376, 0.0013, 0.5884], ["Mg", 0.0867, 0.5978, 0.4432], ["Mg", 0.8116, 0.3908, 0.8986], ["N", 0.963, 0.3931, 0.8618], ["Mg", 0.5566, 0.5619, 0.657], ["O", 0.5557, 0.7443, 0.2254], ["Mg", 0.4511, 0.8307, 0.8164], ["O", 0.221, 0.0398, 0.7584], ["Mg", 0.1115, 0.2795, 0.2919], ["Mg", 0.9863, 0.1564, 0.6453], ["O", 0.2881, 0.5224, 0.4886], ["Mg", 0.1758, 0.8186, 0.2656], ["O", 0.4792, 0.0894, 0.5771], ["Mg", 0.3409, 0.9425, 0.5296], ["O", 0.37, 0.5109, 0.3916], ["Mg", 0.8186, 0.0404, 0.7448], ["Mg", 0.6925, 0.0986, 0.6513], ["O", 0.4343, 0.1446, 0.4864], ["Mg", 0.5012, 0.0581, 0.3144], ["Mg", 0.2846, 0.2017, 0.8158], ["Mg", 0.1679, 0.6894, 0.6316], ["Mg", 0.3925, 0.9922, 0.636], ["Mg", 0.3848, 0.3695, 0.3506], ["O", 0.8288, 0.7222, 0.2666], ["O", 0.6401, 0.1912, 0.8977], ["N", 0.9365, 0.2941, 0.2813], ["N", 0.5333, 0.5107, 0.3026], ["Mg", 0.8981, 0.6757, 0.8418], ["N", 0.2395, 0.0369, 0.656], ["Mg", 0.1113, 0.1503, 0.5301], ["Mg", 0.9572, 0.9104, 0.2938], ["O", 0.6941, 0.6438, 0.7148], ["N", 0.8575, 0.0364, 0.8798], ["Mg", 0.1094, 0.5641, 0.8308], ["O", 0.7935, 0.5037, 0.7908], ["Mg", 0.8617, 0.7972, 0.7429], ["Mg", 0.2172, 0.9223, 0.8178], ["Mg", 0.5704, 0.6849, 0.7522], ["Mg", 0.4982, 0.7761, 0.583], ["Mg", 0.8068, 0.8114, 0.5563], ["Mg", 0.6468, 0.6778, 0.4779], ["O", 0.3609, 0.5749, 0.5902], ["N", 0.6973, 0.398, 0.2235], ["Mg", 0.5326, 0.1645, 0.8354], ["Mg", 0.8343, 0.4911, 0.4997], ["Mg", 0.543, 0.3566, 0.2697], ["N", 0.8039, 0.9342, 0.3262], ["N", 0.6063, 0.8822, 0.7557], ["O", 0.7999, 0.2153, 0.5939], ["Mg", 0.9767, 0.6083, 0.7563], ["Mg", 0.6225, 0.4786, 0.8382], ["O", 0.1376, 0.9057, 0.5263], ["N", 0.7677, 0.542, 0.8916], ["O", 0.5158, 0.3949, 0.6119], ["Mg", 0.0706, 0.4847, 0.259], ["O", 0.4557, 0.3177, 0.4103], ["O", 0.1935, 0.2379, 0.462], ["Mg", 0.8095, 0.852, 0.3938], ["N", 0.2292, 0.6765, 0.3891], ["O", 0.8537, 0.8121, 0.8144], ["Mg", 0.0198, 0.7086, 0.5447], ["Mg", 0.4796, 0.8074, 0.6927], ["N", 0.4024, 0.5866, 0.7028], ["N", 0.0359, 0.4664, 0.7499], ["O", 0.9779, 0.1404, 0.7893], ["N", 0.6056, 0.0961, 0.3833], ["Mg", 0.5213, 0.8822, 0.256], ["Mg", 0.854, 0.3547, 0.7962], ["Mg", 0.7742, 0.2145, 0.4344], ["N", 0.7728, 0.4244, 0.3322], ["N", 0.0356, 0.543, 0.518], ["Mg", 0.6899, 0.0551, 0.8673], ["Mg", 0.1142, 0.0755, 0.7088], ["O", 0.5153, 0.7627, 0.3155], ["O", 0.6371, 0.8033, 0.5328], ["O", 0.2781, 0.7763, 0.6933], ["Mg", 0.8647, 0.649, 0.6562], ["Mg", 0.7576, 0.2876, 0.2645], ["Mg", 0.6896, 0.8096, 0.8457], ["Mg", 0.0976, 0.3634, 0.4771], ["Mg", 0.3218, 0.708, 0.3239], ["N", 0.1749, 0.2745, 0.6809], ["Mg", 0.0539, 0.1601, 0.4051], ["O", 0.5654, 0.8639, 0.8715], ["Mg", 0.0949, 0.9391, 0.6004], ["O", 0.7842, 0.4508, 0.6771], ["Mg", 0.3861, 0.6962, 0.4356], ["Mg", 0.2436, 0.6194, 0.54], ["O", 0.4816, 0.2964, 0.8229], ["Mg", 0.6561, 0.1842, 0.545], ["N", 0.8257, 0.6738, 0.513], ["Mg", 0.9814, 0.9983, 0.8362], ["Mg", 0.6839, 0.7655, 0.2817], ["O", 0.9682, 0.9715, 0.4332], ["O", 0.2784, 0.0021, 0.3997], ["Mg", 0.7794, 0.8735, 0.646], ["Mg", 0.5701, 0.343, 0.4693], ["O", 0.0296, 0.7391, 0.6149], ["Mg", 0.8602, 0.5922, 0.2296], ["N", 0.1686, 0.0417, 0.8594], ["O", 0.0797, 0.4857, 0.6321], ["O", 0.9843, 0.7454, 0.7147], ["O", 0.5595, 0.6099, 0.8204], ["O", 0.445, 0.1966, 0.3125], ["O", 0.9995, 0.6999, 0.4234], ["H", 0.0374, 0.0954, 0.22], ["H", 0.5762, 0.7355, 0.1917], ["H", 0.1015, 0.653, 0.1972], ["H", 0.6627, 0.3651, 0.1888], ["H", 0.7476, 0.5768, 0.9231], ["H", 0.5875, 0.1695, 0.9275], ["H", 0.8487, 0.0101, 0.9161], ["H", 0.1722, 0.0464, 0.8968]]}, "definitions": "The barrier for holes is the channel's valence edge less the insulator's, and that for electrons is the insulator's conduction edge less the channel's. By our own rule, the glass's valence edge passes over one filled level for every 20 anions, which in oxides usually puts it 0.2 to 0.7 eV under the highest, and with nitrogen can put it further. Its conduction edge passes over up to as many empty levels that are spread over fewer than ten atoms.", "run_times": ["r²SCAN and HSE06 on the channel in our DFT code, 2 runs (3 to 12 atoms): 24 to 45 s each on 16 vCPUs (AMD EPYC, Intel Xeon).", "melt, quench and vibrations of the glass with PET-MAD, 6 runs (140 atoms): 3,152 to 3,461 s each on 4 vCPUs (AMD EPYC).", "r²SCAN relaxation of the glass in our DFT code, 6 runs (140 atoms): 93 to 361 s each on 16 vCPUs (AMD EPYC).", "levels of the glass in our DFT code, once with HSE06 and twice with dielectric-dependent PBE0, 6 runs (140 atoms): 344 to 725 s each on 16 vCPUs (AMD EPYC, Intel Xeon).", "melt and quench of the film with PET-MAD, 16 runs (176 atoms): 1,293 to 3,544 s each on 4 vCPUs (AMD EPYC, Intel Xeon).", "relaxation of the sheet on the film with PET-MAD and D3, 16 runs (212 atoms): 464 to 1,231 s each on 4 vCPUs (AMD EPYC, Intel Xeon).", "r²SCAN+rVV10 relaxation of the stack in our DFT code, 16 runs (212 atoms): 99 to 237 s each on 16 vCPUs (AMD EPYC, Intel Xeon)."]}